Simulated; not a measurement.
{"formula": "Mn5Fe5Si6", "space_group": "Amm2", "property": "magnetocrystalline anisotropy and orbital moments", "method": {"name": "r²SCAN with spin–orbit coupling, in the projected form, by second variation, summed by tetrahedra, without the spins' canting", "program": "dft", "known_error": "On 20 ferromagnetic metals in our tests, given their measured structures and orders, it had the measured easy direction for 16 and the anisotropy constant within a factor of two for 10, but another order can reverse its sign. r²SCAN has no unique form for spins that can tilt. On 60 random magnets with small cells, in the DFT code but with smearing, older PAW data and coarser k-meshes, the spin–orbit part in its multicollinear form, which we trust less, differed from the projected form's by a median of 21%, and had the other sign for 6."}, "notes": ["The anisotropy field is 2K/M, the magnetic hardness is √(K/μ₀M²), and the bound on the energy product is for a coercivity as large as that field.", "The anisotropy is for 0 K, and includes the dipolar energy. We haven't tested the orbital moments against measurements.", "An element's sites are numbered as they come in the structure.", "The remaining notes are on the crystal's structure and ground state.", "r²SCAN puts the magnetic metals Cr, Fe and Co too low in energy beside many of their compounds, so one that has been made can seem unstable, most of all where that element is among its competing phases.", "r²SCAN can give a metal moments that are too large, or that the real one lacks, and can choose the wrong order."], "caution": "Some of these results are doubtful; see the notes after them.", "structure": {"cell": {"a": 4.766, "b": 12.017, "c": 6.709}, "sites": [["Mn", "2a", 0, 0, 0], ["Mn", "8f", 0.2496, 0.165, 0.2717], ["Fe", "2b", 0.5, 0, 0.5679], ["Fe", "4d", 0, 0.1266, 0.6441], ["Fe", "4e", 0.5, 0.1225, 0.8978], ["Si", "2a", 0, 0, 0.3781], ["Si", "2b", 0.5, 0, 0.1772], ["Si", "4d", 0, 0.1993, 0.9676], ["Si", "4e", 0.5, 0.2002, 0.5738]], "relaxed_in": "r²SCAN", "starting_structure": "a calculated one from the Alexandria database"}, "values": {"anisotropy_constant_MJ_per_m3": 0.091, "anisotropy_energy_meV_per_magnetic_atom": 0.011, "easy_axis": "a", "hard_axis": "c", "direction_is_clear_of_the_k_point_error": true, "anisotropy_field_T": 0.16, "magnetic_hardness_parameter": 0.23, "bound_on_the_energy_product_kJ_per_m3": 161, "spin_magnetisation_T": 1.44, "orbital_moments_μB": {"spins along a": {"Mn1": 0.026, "Mn2": 0.027, "Fe1": 0.063, "Fe2": 0.059, "Fe3": 0.065, "Si4": -0.002}, "spins along b": {"Mn1": 0.021, "Mn2": 0.028, "Fe1": 0.064, "Fe2": 0.064, "Fe3": 0.066, "Si4": -0.001}}}, "ground_state": {"method": "r²SCAN", "program": "dft", "energy_above_hull_meV_per_atom": 93, "magnetic_order": "ferromagnetic"}, "notes_on_the_results": {"notes": ["Spin–orbit coupling is added to the collinear state by second variation. In r²SCAN the spin moments within atomic spheres are Mn1 3.24, Mn2 2.29, Fe1 2.80, Fe2 2.41, Fe3 2.55, Si1 −0.13, Si2 −0.14, Si3 −0.13, Si4 −0.13 μB. The magnetic atoms are taken to be those of Mn1, Mn2, Fe1, Fe2 and Fe3.", "The easiest direction is a. Spins along b cost 0.0109 meV per magnetic atom more, and along c, the hardest, 0.0274. The barrier between the first two is K = 0.091 MJ/m³, to within about 0.008 from the k-points and how they are summed.", "In meV per magnetic atom, the energy along b less that along a is made of −0.0039 from spin–orbit coupling in second variation with smearing, −0.0019 from removing the smearing and +0.0166 from the dipolar fields between the atoms (without a sample's shape). Half the change in each element's spin–orbit energy is Mn −0.0261, Fe +0.0229, Si −0.0007. That splits what two elements cause together equally between them, and would add up to the first part if second order were exact.", "Orbital moments are means over a site's atoms, projected on orthogonalised (Löwdin) atomic orbitals, in second variation, and positive where parallel to the atom's spin.", "The elements' parts nearly cancel, so second variation may be far off a self-consistent result.", "The dipolar part is summed over the spin density of the run without spin–orbit coupling. It leaves out each atom's field on itself, taking an atom to be all the points that lie nearest to it.", "In its projected form, r²SCAN sees the spin density only along the direction that is being tested, so a tilt of the spins away from that direction has no exchange field. Symmetry lets the spins cant when they lie along some of these directions. The projected form leaves out the energy of that canting, which can exceed the whole anisotropy, and reverse its sign.", "The finest k-mesh has 2,048 points. The directions' energies are summed on it by tetrahedra, which have no smearing but converge more slowly with the k-mesh. The density, the spin and orbital moments and the elements' shares have a Gaussian smearing of 0.1 eV. The PAW data and the cutoff, of 561 eV, are the defaults of the DFT code.", "The remaining notes are on the crystal's structure and ground state.", "Another structure of this formula, one from the Materials Project in space group Amm2 too but with its atoms arranged differently, lies 83 meV per atom below the crystal."]}, "run_times": {"this_property": ["r²SCAN single point (16 atoms, 256 k-points, spin-polarised): 98 s on 8 vCPUs (Intel Xeon).", "NumPy and SciPy, dipolar sum over the spin density: 12 s on 8 vCPUs (Intel Xeon).", "r²SCAN single point with force-theorem magnetic anisotropy, continued from the converged state, 2 runs (16 atoms, 256 k-points, spin-polarised): 5.3 min and 13 min (2,048-point k-mesh for the non-self-consistent bands) on 8 vCPUs (Intel Xeon).", "Together these used 2.7 vCPU-hours."]}}